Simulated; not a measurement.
{"formula": "BaSr3Zn2", "space_group": "C2/m", "property": "electric field gradients and quadrupole couplings", "method": {"name": "r²SCAN", "program": "dft", "known_error": "In our tests on 74 crystals, 83 quadrupole couplings of various elements lay typically 10% from the measured ones, and within 25% four times in five, though small ones can be far off."}, "notes": ["The gradients are for atoms at rest. Vzz is the tensor's principal value of largest size. A coupling is the size of eQVzz/h, for the isotope's tabulated quadrupole moment Q (Stone, IAEA, INDC(NDS)-0833, 2021). A site's number counts its element's sites in the structure's order."], "caution": "Some of these results are doubtful; see the notes after them.", "structure": {"cell": {"a": 19.628, "b": 4.497, "c": 13.864, "beta": 123.25}, "sites": [["Ba", "4i", 0.1619, 0, 0.2467], ["Sr", "4i", 0.1522, 0, 0.7495], ["Sr", "4i", 0.4131, 0, 0.554], ["Sr", "4i", 0.4155, 0, 0.0644], ["Zn", "4i", 0.2352, 0, 0.5346], ["Zn", "4i", 0.2378, 0, 0.0349]], "relaxed_in": "r²SCAN", "starting_structure": "a calculated one from the Alexandria database"}, "values": {"sites": {"Ba": {"Vzz_1e21_V_per_m2": -4.53, "asymmetry": 0.26, "isotope": "137Ba", "quadrupole_coupling_size_MHz": 25.9, "highest_NQR_line_MHz": 13.1}, "Sr1": {"Vzz_1e21_V_per_m2": 3.78, "asymmetry": 0.64, "isotope": "87Sr", "quadrupole_coupling_size_MHz": 27.9, "highest_NQR_line_MHz": 4.49}, "Sr2": {"Vzz_1e21_V_per_m2": -4.12, "asymmetry": 0.73, "isotope": "87Sr", "quadrupole_coupling_size_MHz": 30.4, "highest_NQR_line_MHz": 4.84}, "Sr3": {"Vzz_1e21_V_per_m2": -4.44, "asymmetry": 0.81, "isotope": "87Sr", "quadrupole_coupling_size_MHz": 32.8, "highest_NQR_line_MHz": 5.16}, "Zn1": {"Vzz_1e21_V_per_m2": 3.58, "asymmetry": 0.23, "Vzz_axis": "at 84° to its shortest bond (to Zn)", "isotope": "67Zn", "quadrupole_coupling_size_MHz": 10.6, "highest_NQR_line_MHz": 3.14}, "Zn2": {"Vzz_1e21_V_per_m2": -3.02, "asymmetry": 0.37, "Vzz_axis": "along b", "isotope": "67Zn", "quadrupole_coupling_size_MHz": 8.91, "highest_NQR_line_MHz": 2.6}}}, "ground_state": {"method": "r²SCAN", "program": "dft", "energy_above_hull_meV_per_atom": 23, "magnetic_order": "none", "kind_of_order_is_decided_in_this_method": false}, "notes_on_the_results": {"notes": ["At Zn2, a coarser mesh of k-points changes the gradient by 7%.", "At Ba, Sr1, Sr2 and Sr3, a coarser mesh of k-points may change the gradient by up to a quarter, or by 0.04 × 10²¹ V/m² where it is small.", "Where the asymmetry is near 1, Vzz's sign and axis say little.", "The remaining notes are on the crystal's structure and ground state.", "Another structure of this formula, one from OQMD in space group P4mm, lies 14 meV per atom below the crystal.", "A rougher run with a net moment of 2 μB held in the primitive cell lay 5.7 meV per atom lower, so a state with moments probably lies lower."]}, "run_times": {"this_property": ["r²SCAN single point with electric field gradients, 2 runs (12 atoms): 26 s (225 k-points) and 37 s (400 k-points) on 16 vCPUs (Intel Xeon)."]}}